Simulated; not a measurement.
{"step": "CHCHCHCC* + O* → CCHCHCC* + OH*", "face": "Ru(10-11)", "about": "Part of a network of reactions for the thermal atomic layer deposition of Ru on itself. The slab was cut from the crystal at rev-vdW-DF2's lattice (a = 2.711, c = 4.276 Å), and is 6.5 Å thick, with its lowest 50% of atoms held. In rev-vdW-DF2 its surface energy is 10% above that of the lowest face that was tried, (0001). In rev-vdW-DF2's tests of this slab with Cl, CO and an adatom, a finer k-mesh than the energies' moved an energy of adsorption by up to 0.02 eV (1.0%), a wider cell (where the site was the same) by 0.008 eV (0.4%), and more held layers by 0.09 eV (4.8%), where the percentages are of those energies' mean size.", "method": "Plane-wave PAW DFT in our DFT code. rev-vdW-DF2 made the structures and vibrations, from starts that learned potentials proposed, and r²SCAN+rVV10, optB88-vdW and RPBE are single points on those structures. optB88-vdW is close kin to rev-vdW-DF2, so their agreement shows little, and RPBE has no dispersion, so it binds large fragments too weakly. A star marks what is adsorbed. Each fragment is alone in its cell on a clean face, where a film that grows is crowded and rough. Energies are electronic, with no zero-point energy unless they say so. The slab is Ru56, with its lowest 28 atoms held, in a cell of 0.93 nm² by 22.5 Å, with a dipole correction. Its k-mesh is 2×2 shifted for structures and 3×3 for energies, which are extrapolated from a Gaussian smearing of 0.2 eV. Each energy had a search for lower electronic states. rev-vdW-DF2's also tested for a magnet, and the other methods have spin only where it found one. Wavenumbers are with the slab held still, so by the reduced mass the stretch of a bond to one of its atoms is too low, by up to about half where that atom is much the lighter. Reactants and products are each at their lowest found, and apart, from runs that aren't among those timed here. Atoms count as bonded within 1.22 times the sum of their covalent radii plus 0.1 Å, and hollows of different stacking aren't told apart.", "search": "The learned potential PET-MAD began 18 scans and 40 guesses with the bonds half made, and refined the lowest, which it also tried at 24 other places. Another learned potential climbed from 32 copies of the lowest tops. DFT tried 4 of the lowest paths, and a lower one may exist. Moves between sites and conformers are taken to be faster than the step. One calculator jumped between all these structures, which is the likely cause of any warning on its trajectory's energy.", "known_errors": ["Against 15 barriers of small molecules on Ru, Rh, Ir and NiAl, derived from measurements (three are those of functionals that match molecular beams, one of them RPBE), the mean absolute error was 0.41 eV (46% of the mean size) in rev-vdW-DF2, 0.50 (55%) in r²SCAN+rVV10, 0.35 (39%) in optB88-vdW and 0.16 (18%) in RPBE. On average rev-vdW-DF2 put the 7 from the gas 0.56 eV (77%) too low, the 5 splittings on the surface 0.29 eV (31%) too low and the 3 recombinations 0.28 eV (22%) too high. In rev-vdW-DF2, 29 differences between them of over 0.2 eV (0.87 on average) were 58% off, and 86% had the right sign. So rev-vdW-DF2 missed our pass mark (0.2 eV and 25%, with differences under 50% off and 85% right in sign). RPBE met it. Trends between faces are barely tested. No measured case had a halogen, a precursor or a large ligand, or was on Mo or a silicide.", "A random 162 steps were searched again on PET-MAD alone, about three times as hard and from another seed. In rev-vdW-DF2 its top was over 0.1 eV lower (about 14% of a typical barrier) in 24, and that much higher in 11. Only 10 of the lower ones were converged saddles that lead to the products, and those were at most 0.5 eV lower.", "As a test of the program alone, VASP made r²SCAN+rVV10 single points on the same structures for 1099 steps of smaller fragments without spin. Its barriers differed from our DFT code's by a mean 0.004 eV (0.6% of their mean size), and by at most 0.03."], "outcome": "The top is a saddle that was converged on DFT's forces, with a negative curvature along its mode. DFT relaxations from its two sides gave the structures before and after it. Those could stop at 0.05 eV/Å, so either may be a shelf and no true minimum.", "top_above_the_reactants_eV": {"rev-vdW-DF2": 1.19, "r²SCAN+rVV10": 1.25, "optB88-vdW": 1.22, "RPBE": 1.26, "range": "0.07 eV, 6% of their mean size (0.06 eV without RPBE)"}, "reaction_energy_eV": {"rev-vdW-DF2": 0.31, "r²SCAN+rVV10": 0.31, "optB88-vdW": 0.33, "RPBE": 0.24, "range": "0.09 eV, 30% of their mean size (0.02 eV without RPBE)", "signs": "agree"}, "rates": {"about": "By transition-state theory, at kT/h over the highest in free energy of the top and the two sides, with no tunnelling, diffusion or count of equivalent paths. Where two fragments meet, a constant is per site, and is to be multiplied by both coverages. The adsorbate's atoms vibrate harmonically on a rigid slab, with imaginary modes and those under 50 cm⁻¹ raised to that, which understates the entropy of what is loosely bound.", "°C": [200, 300, 400], "forward": {"rev-vdW-DF2_zero_point_change_to_the_top_eV": -0.14, "rev-vdW-DF2_prefactor_over_the_top_at_300_°C_per_s": "6.8e+12", "log10_rate_constant_per_s": {"rev-vdW-DF2": [1.6, 3.6, 5.0], "r²SCAN+rVV10": [0.9, 3.1, 4.5], "optB88-vdW": [1.3, 3.4, 4.8], "RPBE": [0.9, 3.0, 4.5], "range": [0.7, 0.6, 0.5], "range_without_RPBE": [0.7, 0.5, 0.5]}}, "backward": {"rev-vdW-DF2_zero_point_change_to_the_top_eV": -0.11, "rev-vdW-DF2_prefactor_over_the_top_at_300_°C_per_s": "1.3e+12", "log10_rate_constant_per_s": {"rev-vdW-DF2": [3.9, 5.3, 6.3], "r²SCAN+rVV10": [3.2, 4.7, 5.8], "optB88-vdW": [3.8, 5.2, 6.2], "RPBE": [2.5, 4.1, 5.3], "range": [1.4, 1.2, 1.0], "range_without_RPBE": [0.7, 0.6, 0.5]}}}, "in_rev-vdW-DF2": {"apart": {"CHCHCHCC*": "C to 4 Ru; C to 2 Ru (×2); C to 1 Ru (×2)", "O*": "O to 3 Ru", "CCHCHCC*": "C to 4 Ru; C to 2 Ru; C to 3 Ru", "OH*": "O to 3 Ru"}, "along_the_path": {"before": {"eV_against_the_top_on_the_structures_mesh": -0.89, "parting_C7–H8_Å": 1.1, "forming_H8–O9_Å": 3.04, "bonded": "C to 4 Ru; C to 2 Ru (×2); C to 1 Ru (×2); O to 3 Ru"}, "top": {"eV_against_the_top_on_the_structures_mesh": 0.0, "parting_C7–H8_Å": 1.38, "forming_H8–O9_Å": 1.21, "bonded": "C to 4 Ru; C to 2 Ru (×2); C to 1 Ru (×2); O to 2 Ru"}, "after": {"eV_against_the_top_on_the_structures_mesh": -0.32, "parting_C7–H8_Å": 2.18, "forming_H8–O9_Å": 0.98, "bonded": "C to 4 Ru; C to 2 Ru (×2); C to 1 Ru (×2); O to 2 Ru"}}, "at_the_top": {"bonds_to_the_slab_Å": {"C1–Ru(s)": [2.02, 2.08, 2.32, 2.37], "C2–Ru(s)": [2.04, 2.15], "C3–Ru(s)": [2.28], "C5–Ru(s)": [2.35], "C7–Ru(s)": [1.96, 2.08], "O9–Ru(s)": [2.0, 2.01]}, "own_bonds_Å": {"C1–C2": 1.39, "C2–C3": 1.42, "C3–H4": 1.1, "C3–C5": 1.46, "C5–H6": 1.1, "C5–C7": 1.41, "C7–H8": 1.38, "H8–O9": 1.21}, "bader_charge_e": -1.75, "bader_charges_e": {"C1": -0.47, "C2": -0.28, "C3": -0.06, "H4": 0.06, "C5": -0.07, "H6": 0.06, "C7": -0.49, "H8": 0.41, "O9": -0.89}, "work_function_eV": {"clean": 5.2, "with_it": 4.93}, "d_band_centre_of_the_bonded_atoms_when_clean_eV": -1.38, "largest_move_of_a_slab_atom_Å": 0.11, "wavenumbers_cm-1": "1384i 201 232 297 320 327 355 375 399 472 499 513 544 578 708 796 865 923 1067 1102 1205 1216 1285 1360 1425 3009 3028", "structure_Å": "C1 0.00 0.00 0.94; C2 0.04 1.29 1.47; C3 1.09 2.09 1.98; H4 1.85 1.61 2.61; C5 1.04 3.55 2.01; H6 1.74 4.03 2.71; C7 0.02 4.33 1.43; H8 0.02 5.68 1.68; O9 0.07 6.87 1.41; Ru(s) 1.32 1.59 -0.23; Ru(s) 1.29 -1.13 -0.23; Ru(s) -1.43 1.62 0.09; Ru(s) -1.36 -1.19 0.05; Ru(s) 1.32 4.29 -0.19; Ru(s) -1.42 4.28 0.10; Ru(s) 1.27 7.03 -0.20; Ru(s) -1.41 7.06 0.08"}}, "run_times": ["a search for a fragment's poses with the learned potential PET-MAD (64 atoms): 309 s on 16 vCPUs (AMD EPYC).", "a search for a step's saddles with the learned potential PET-MAD (65 atoms): 1,149 s on 16 vCPUs (AMD EPYC).", "rev-vdW-DF2 search for a saddle and its ends in our DFT code, with the learned potential PET-MAD choosing the steps, 2 runs (65 atoms): 592 to 976 s each on 16 vCPUs (AMD EPYC, Intel Xeon).", "rev-vdW-DF2 relaxation of a slab in our DFT code (56 atoms): 27 s on 16 vCPUs (AMD EPYC).", "rev-vdW-DF2 single point on a slab in our DFT code, with a search for lower electronic states, 3 runs (56 to 65 atoms): 19 to 849 s each on 16 vCPUs (AMD EPYC, Intel Xeon).", "r²SCAN+rVV10 single point on a slab in our DFT code, with a search for lower electronic states, 2 runs (56 to 65 atoms): 134 to 265 s each on 16 vCPUs (AMD EPYC, Intel Xeon).", "optB88-vdW single point on a slab in our DFT code, with a search for lower electronic states, 2 runs (56 to 65 atoms): 40 to 45 s each on 16 vCPUs (AMD EPYC).", "RPBE single point on a slab in our DFT code, with a search for lower electronic states, 2 runs (56 to 65 atoms): 65 to 79 s each on 16 vCPUs (Intel Xeon).", "searches for saddles and their ends with a learned potential, and not DFT (65 atoms): 15 s on one shared H100.", "rev-vdW-DF2 force constants of an adsorbate by finite differences in our DFT code, 2 runs (65 atoms): 517 to 806 s each on 16 vCPUs (Intel Xeon)."]}